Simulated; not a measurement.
{"property": "migration barrier of a dopant or an impurity", "host": "GeO2", "host_structure": "α-quartz", "guest": "W", "defect": "interstitial W", "charge": 2, "unpaired_electrons": 0, "choice_of_charge": "A rough first look in r²SCAN tried the charges +6, +5, +4, +3 and +2. This one was taken as the lowest of those over part of the gap. It needn't be the stable one at a given Fermi level.", "definition": "The highest point of the lowest path that was found on which the guest can travel without end in at least one direction, counted from the defect's lowest form (a form is a relaxed local minimum), at a fixed charge and spin. As for diffusion in equilibrium, the path needn't pass through that form, though a guest that starts there has to get out of it first. The guest may take a host atom's site while that atom stays beside it (within 3.3 Å for the lowest form, unless the path has a lower one, and about 4.7 Å on the way, or 0.3 Å more in the larger cell). It leaves out the energy to form the defect, and any trapping at others.", "method": "Plane-wave PAW DFT in our DFT code, on the host's r²SCAN lattice, with the supercell fixed and all atoms free. Forms were relaxed from many starts and joined by climbing-image elastic bands, in r²SCAN at 420 eV, in 72 sites with one mean-value k-point. The search then went on from its low forms and hops in 243 sites with the Γ point. In all it took 454 relaxations and 587 bands in r²SCAN. r²SCAN's barrier is from single points on the deciding structures, at 520 eV with one mean-value k-point. HSE06's adds to each of those the change from r²SCAN to HSE06 in the 72-site cell, where both relaxed the forms and the bands. HSE06 had no search of its own. The barrier has no spin polarisation. Single points at 420 eV, with the searches' k-points, then tested the lowest form and the highest saddle against r²SCAN's triplet and, if that lay under 2.5 eV above, against a start with opposite spins. Warnings about magnetism can come from those. A charged cell has a uniform background, and no correction, which would nearly cancel in a barrier. There is no zero-point, thermal, spin–orbit or added dispersion term.", "known_errors": "Against measured barriers of interstitials, r²SCAN missed 13 in covalent semiconductors, mostly silicon, by 0.11 eV on average (at worst 0.75 too low); 5 of H, Li and He in TiO₂, SnO₂ and In₂O₃ by 0.42 eV on average (at worst 1.15 too low); and 10 loosely measured ones, most in nitrides, by 0.43 eV on average (at worst 1.15 too low). HSE06 did about as well. None was of a halogen or in HfO₂, ZrO₂ or Al₂O₃, and a measured barrier can include trapping or be along a harder direction. The search can miss a lower form or path. A second one, with other random starts and twice the effort, moved 3 of 97 barriers by over 0.1 eV. VASP, on the same structures, came within 0.02 eV of 18 r²SCAN barriers of closed-shell defects in hosts with a gap, on average, and 0.11 at worst.", "doubts": ["Some of these results are doubtful; see the notes after them."], "migration_barrier_eV": {"r2SCAN": 1.77, "HSE06": 1.61}, "r2SCAN_barrier_is_for_travel": "along [0 0 1]", "directions": {"about": "These are r²SCAN's as relaxed, and those by extent count from form A. Directions and planes are in the conventional cell, and stand for their equivalents, which together may span more dimensions than one path does. All but the lowest had a lighter search, and so are upper bounds.", "r2SCAN_barriers_by_extent_of_travel_eV": {"along [0 0 1]": 1.78, "in all three dimensions": 2.35}, "if_it_never_rests_on_a_host_site": {"r2SCAN_barrier_eV": 1.62, "from_a_form_whose_r2SCAN_energy_is_eV": 0.19, "which_is": "W between the sites, with a displaced Ge atom 3.2 Å from it. Nearest to the guest are 5 O at 1.78 to 1.93 Å."}}, "path": {"about": "Structures and energies here are r²SCAN's as relaxed, before the final single points, and energies count from form A. A letter stands for all of a form's copies by symmetry, and a hop may be taken either way. Up to five of the lowest forms are listed, with those on the path. Other atoms than those named may lie well off their sites.", "forms": {"A": {"r2SCAN_energy_eV": 0.0, "is": "W on a site of Ge, with a displaced Ge atom 3.2 Å from it. Nearest to the guest are 4 O at 1.72 to 1.81 Å."}, "B": {"r2SCAN_energy_eV": 0.19, "is": "W between the sites, with a displaced Ge atom 3.2 Å from it. Nearest to the guest are 5 O at 1.78 to 1.93 Å."}, "C": {"r2SCAN_energy_eV": 0.22, "is": "W between the sites. Nearest to the guest are 4 O at 1.83 to 1.90 Å and 2 O at 2.10 to 2.12 Å."}, "D": {"r2SCAN_energy_eV": 0.39, "is": "W between the sites. Nearest to the guest are 4 O at 1.76 to 1.89 Å."}, "E": {"r2SCAN_energy_eV": 0.41, "is": "W between the sites. Nearest to the guest are 6 O at 1.83 to 2.10 Å."}, "F": {"r2SCAN_energy_eV": 0.77, "is": "W between the sites, with a displaced Ge atom 3.2 Å from it. Nearest to the guest are 5 O at 1.75 to 2.00 Å."}, "G": {"r2SCAN_energy_eV": 0.93, "is": "W between the sites, with a displaced Ge atom 2.8 Å from it. Nearest to the guest are 3 O at 1.79 to 1.84 Å and 1 O at 2.11 Å."}, "H": {"r2SCAN_energy_eV": 0.98, "is": "W between the sites. Nearest to the guest are 4 O at 1.83 to 1.87 Å."}, "I": {"r2SCAN_energy_eV": 1.07, "is": "W between the sites, with a displaced Ge atom 2.8 Å from it. Nearest to the guest are 4 O at 1.79 to 2.08 Å."}, "J": {"r2SCAN_energy_eV": 1.11, "is": "W 0.7 Å from a site of Ge, with a displaced Ge atom 2.6 Å from it. Nearest to the guest are 3 O at 1.82 to 1.87 Å and 1 O at 2.11 Å."}, "K": {"r2SCAN_energy_eV": 1.16, "is": "W on a site of Ge, with a displaced Ge atom 2.7 Å from it. Nearest to the guest are 4 O at 1.78 to 1.87 Å."}, "L": {"r2SCAN_energy_eV": 1.43, "is": "W between the sites, with a displaced Ge atom 3.4 Å from it. Nearest to the guest are 4 O at 1.77 to 2.03 Å."}}, "hops": [{"hop": 1, "between": ["C", "B"], "largest_moves": "Ge by 1.5 Å and W by 0.7 Å", "r2SCAN_energies_along_it_eV": [0.22, 0.28, 0.62, 0.93, 0.77, 0.74, 0.45, 0.19]}, {"hop": 2, "between": ["F", "B"], "largest_moves": "O by 0.9 Å, O by 0.8 Å and W by 0.4 Å", "r2SCAN_energies_along_it_eV": [0.77, 0.81, 0.54, 0.27, 0.19]}, {"hop": 3, "between": ["F", "H"], "largest_moves": "O by 1.3 Å, O by 1.1 Å, O by 1.1 Å and W by 0.6 Å", "r2SCAN_energies_along_it_eV": [0.77, 0.77, 0.95, 1.55, 1.35, 1.25, 1.16, 0.98]}, {"hop": 4, "between": ["H", "L"], "largest_moves": "O by 0.9 Å and O by 0.8 Å", "r2SCAN_energies_along_it_eV": [0.98, 1.07, 1.22, 1.44, 1.43]}, {"hop": 5, "between": ["I", "L"], "largest_moves": "Ge by 1.2 Å", "r2SCAN_energies_along_it_eV": [1.07, 1.13, 1.28, 1.48, 1.43]}, {"hop": 6, "between": ["I", "G"], "largest_moves": "Ge by 0.9 Å", "r2SCAN_energies_along_it_eV": [1.07, 1.07, 1.06, 0.97, 0.93]}, {"hop": 7, "between": ["K", "G"], "largest_moves": "Ge by 1.7 Å and W by 1.4 Å", "r2SCAN_energies_along_it_eV": [1.16, 1.31, 1.63, 1.78, 1.54, 1.29, 1.33, 1.13, 1.12, 1.07, 0.93], "is_the_highest": true, "its_moments_or_occupations_change_on_the_way": true}, {"hop": 8, "between": ["J", "K"], "largest_moves": "Ge by 1.6 Å and W by 0.5 Å", "r2SCAN_energies_along_it_eV": [1.11, 1.15, 1.21, 1.27, 1.3, 1.16]}, {"hop": 9, "between": ["G", "J"], "largest_moves": "O by 0.7 Å and W by 0.6 Å", "r2SCAN_energies_along_it_eV": [0.93, 0.96, 1.06, 1.16, 1.11]}], "a_sequence_of_hops_that_repeats": [1, 1, 2, 3, 4, 5, 6, 7, 8, 9, 6, 5, 4, 3, 2], "at_the_highest_saddle": "Nearest to the guest are 4 O at 1.79 to 2.01 Å.", "r2SCAN_top_of_the_lowest_path_found_that_passes_through_A_as_relaxed_eV": 1.97}, "other_spins_with_energies_over_this_lowest_form": [{"unpaired_electrons": 2, "lowest_form_eV": {"r2SCAN_in_the_smaller_cell": 0.82}, "top_of_its_path_eV": {"r2SCAN_in_the_smaller_cell": 1.88}}], "r2SCAN_as_relaxed_by_sites_in_the_supercell_eV": {"72": 1.27, "243": 1.78, "72, for the larger cell's form and saddle": 1.66}, "structures": {"about": "The cells are the host's r²SCAN ones. The atoms are those within 4.5 Å of the guest, in Å from it, as r²SCAN relaxed them. The saddle needn't lie beside the lowest form.", "space_group": "P3_121 (152)", "conventional_cell_ang": [[4.986, 0.0, 0.0], [-2.493, 4.318, 0.0], [0.0, 0.0, 5.677]], "supercell_ang": [[-7.48, 12.955, 0.0], [-7.48, -12.955, 0.0], [0.0, 8.637, 17.032]], "lowest_form": ["W 0.00 0.00 0.00", "O -1.11 1.08 -0.76", "O -0.99 -1.34 0.65", "O 1.00 0.76 1.28", "O 1.03 -0.48 -1.40", "Ge -0.87 1.00 -2.94", "O 1.53 -2.93 -0.62", "Ge -0.92 -2.51 2.06", "Ge 1.75 -2.01 -2.07", "O -1.70 1.93 2.24", "O -1.65 -1.74 -2.44", "Ge 1.68 2.35 1.83", "O 0.61 2.20 -2.66", "O 0.78 -2.53 2.39", "O 1.48 3.24 0.35", "O -1.76 -1.63 3.28", "O -1.37 3.71 -1.07", "O 3.96 -1.13 0.41", "O -3.87 -0.27 -1.46", "O -3.92 0.57 1.26", "O 0.94 -0.23 4.13", "O 3.97 1.48 -0.62", "Ge -3.33 -1.85 -1.96", "O 0.83 -2.52 -3.43", "O 0.75 2.91 3.18", "Ge -3.40 2.13 1.82", "O -1.50 -3.95 1.33", "Ge 1.65 -1.78 3.74", "O 3.29 1.96 2.31", "O 3.34 -1.56 -2.56"], "highest_saddle": ["W 0.00 0.00 0.00", "O 1.71 0.08 -0.52", "O -1.13 -0.17 -1.42", "O -0.84 1.34 0.94", "O -0.19 -1.22 1.59", "Ge -0.60 -2.47 -0.08", "Ge 2.57 -0.72 -1.94", "O -0.92 2.27 -2.24", "O 2.17 0.35 2.52", "Ge -2.87 -0.43 -1.84", "O 1.34 -3.11 0.69", "Ge -1.96 1.79 2.25", "O 1.68 -2.19 -2.21", "O -3.53 -0.02 -0.28", "Ge 0.71 -2.61 2.32", "O 1.35 3.45 -1.19", "O 2.12 2.94 1.50", "O 2.23 0.37 -3.23", "O -2.95 0.42 2.66", "Ge 3.21 1.69 2.04", "Ge -0.28 3.80 -1.71", "O -0.38 -1.31 -4.05", "O -0.94 2.16 3.60", "O 4.12 -0.98 -1.22", "O -3.07 0.65 -3.16", "O -3.22 -2.07 -2.29", "O 4.22 1.28 0.67", "Ge 0.64 -2.64 -3.59"]}, "notes_on_the_results": {"doubts": ["r²SCAN's barrier changed by +0.51 eV from the smaller supercell to the larger, so it may not be converged in the cell's size.", "In r²SCAN a form with the displaced host atom further from the guest, or the host further rearranged, lies up to 0.1 eV below the lowest compact form. It isn't the zero here, so the barrier may be too low by that much, or the defect may break up before it travels."]}, "warnings_in_any_run_including_those_set_aside": {"cutoff_below_recommended": "The cutoff of 420 eV is below the recommended 500 eV.", "changed_orbitals": "An atom's p, d or f electrons moved to other orbitals or atoms between two SCF runs.", "neb_electronic_states": "The barrier may be based on energies from two different electronic states.", "neb_end_point": "The last end point is at least 0.152 eV higher than another geometry on the same side of the energy maximum, so the barrier from this end point is underestimated.", "barrier_in_doubt": "The path is highest at an end point, so it has no barrier, to the accuracy of force_tolerance.", "changed_spin": "The magnetic moment of an atom or the cell changed by 0.5 Bohr magnetons between two SCF runs.", "lost_moment": "An atom or the cell lost its initial magnetic moment."}, "run_times": ["a first look at one charge, with several r²SCAN relaxations side by side, in our DFT code (73 atoms): 546 s on 16 vCPUs (AMD EPYC).", "a stretch of the search, which is many r²SCAN relaxations and elastic bands, in our DFT code, 20 runs (73 to 244 atoms): 1,312 to 7,796 s each on 16 vCPUs (AMD EPYC, Intel Xeon).", "r²SCAN single point, in our DFT code, 6 runs (73 atoms): 9 to 15 s each on 16 vCPUs (AMD EPYC).", "r²SCAN single point, at the higher cutoff and on the finer mesh, in our DFT code, 5 runs (244 atoms): 71 to 87 s each on 16 vCPUs (AMD EPYC).", "relaxations in r²SCAN and then in HSE06, in our DFT code, 2 runs (73 atoms): 85 to 116 s each on 16 vCPUs (AMD EPYC).", "elastic bands in r²SCAN and then in HSE06, with their ends' relaxations, in our DFT code, 3 runs (73 atoms): 765 to 999 s each on 16 vCPUs (AMD EPYC).", "HSE06 single point, in our DFT code (73 atoms): 48 s on 16 vCPUs (AMD EPYC).", "r²SCAN single points that test a closed shell against spin-polarised states, in our DFT code (244 atoms): 239 s on 16 vCPUs (AMD EPYC).", "r²SCAN and HSE06 single points that test a closed shell against spin-polarised states, in our DFT code, 2 runs (73 atoms): 198 to 209 s each on 16 vCPUs (AMD EPYC)."]}